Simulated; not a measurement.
{"material": "amorphous As₄₀Te₃₉Se₂₁", "family": "infrared chalcogenide glasses", "design": {"base": "As", "second": "Te", "second_percent": 39, "third": "Se", "third_percent": 21, "fourth": null, "fourth_percent": 0}, "nominal_atomic_percent": {"As": 40.0, "Se": 21.0, "Te": 39.0}, "method": "One cell of this glass, which learned potentials quenched from the melt and DFT then relaxed. One cell's values scatter about the glass's. The melts were cooled under a load, which was chosen to bring six trial glasses near their measured densities. So fast a quench leaves more disorder than a real glass has, and the composition may really crystallise or unmix. VASP then calculated the cells in r²SCAN+rVV10 at one k-point, without spin. A cell counts as relaxed if no force is over 0.15 eV/Å. A learned potential proposes how the ions follow a strain or a field, and directions in which it slides are pinned. That can leave one cell's modulus a fifth too high. The moduli are Voigt's averages, an upper bound. Neighbours are counted within 0.4 Å of the sum of their covalent radii but not across four-membered rings, and their means are over the atoms. The mean bond length averages each kind of bond's median. The formation energy is from the elements' crystals and molecules, whose runs had their own cutoff and k-meshes, with no correction. The electrons' responses are plain r²SCAN's. The spectrum is of independent electrons on a finer mesh, with the empty bands raised by HSE06's shift. Tauc's line is fitted where α is 100,000 to 400,000 per cm. The index is at 1550 nm, from that spectrum alone. The index leaves out the defects' absorption, below the Tauc gap or under 0.25 eV in r²SCAN. A nearly gapless cell's index can be a fifth from the others'.", "check_against_measurements": {"summary": "Against measurements on chalcogenide films and glasses, this method's mean error, and its root-mean-square error in a change, were: density 3% low and 4% (32 cases, and 1 with no value); Young's modulus 14% low and 20% (32 cases); index 7% high and 11% (18 cases); dielectric constant κ 4% high and 24% (8 cases, and 2 with no value); Tauc gap 22% low and 29% (27 cases). Over amorphous materials of all sorts, they were 1% high and 2% for 50 bond lengths, and 1% high and 13% for 53 coordination numbers. Between like materials the Tauc gap did no better than predicting no change. There were too few cases to judge dielectric constant κ. No formation energy or thermal conductivity was compared.", "properties": {"density": {"bar": "met", "least_change_taken_as_resolved": "10%"}, "Young's modulus": {"bar": "missed, with an error in a change of 20%, against a bar of 13% and 44% for predicting no change", "least_change_taken_as_resolved": "22%"}, "refractive index": {"bar": "missed, with an error in a change of 11%, against a bar of 3.5% and 22% for predicting no change", "least_change_taken_as_resolved": "13%"}, "mean bond length": {"bar": "missed, with an error in a change of 2.7% among films, against a bar of 2% and 22% for predicting no change", "least_change_taken_as_resolved": "4%"}, "mean coordination number": {"bar": "missed, with an error in a change of 13% (15% among films), against a bar of 10% and 69% for predicting no change", "least_change_taken_as_resolved": "17%"}}, "failed": {"Tauc gap, between like materials": "an error in a change of 29%, against a bar of 9% and 24% for predicting no change"}}, "atoms_in_the_cell": {"As": 40, "Se": 21, "Te": 39}, "density_g_per_cm3": 4.986, "youngs_modulus_gpa": 16.65, "mean_coordination": 2.42, "mean_bond_length_angstrom": 2.574, "formation_energy_ev_per_atom": 0.062, "bulk_modulus_gpa": 14.352, "shear_modulus_gpa": 6.371, "failures": [], "structure_from_the_learned_potential": {"cubic_cell_side_angstrom": 14.642, "positions_angstrom": {"As": [[3.886, 2.602, 12.12], [6.451, 1.699, 0.031], [7.732, 2.266, 2.034], [10.307, 9.552, 6.536], [10.285, 1.39, 14.373], [0.24, 12.077, 11.986], [1.673, 6.031, 6.284], [12.512, 5.494, 5.085], [4.558, 5.966, 10.346], [9.722, 10.633, 8.736], [12.243, 6.081, 1.514], [6.071, 1.648, 3.76], [1.637, 4.929, 8.488], [3.873, 9.442, 1.224], [14.463, 6.439, 9.306], [7.765, 4.101, 9.423], [6.226, 12.526, 2.171], [11.122, 3.039, 3.188], [10.341, 10.291, 2.704], [6.284, 11.781, 9.955], [3.56, 7.484, 14.402], [12.796, 12.735, 3.346], [3.796, 8.375, 4.767], [7.448, 9.018, 0.465], [13.425, 8.278, 6.283], [8.121, 14.541, 11.848], [2.634, 9.149, 10.138], [7.924, 13.386, 0.597], [9.583, 6.853, 13.423], [10.231, 4.549, 4.964], [1.948, 2.066, 6.442], [0.653, 1.333, 11.756], [3.994, 11.835, 7.259], [14.54, 3.627, 11.151], [6.694, 0.494, 8.34], [9.307, 0.38, 1.814], [13.065, 8.698, 11.965], [11.46, 4.094, 12.794], [14.16, 11.581, 9.661], [5.962, 4.428, 6.085]], "Se": [[13.378, 3.83, 3.534], [4.602, 8.249, 11.177], [2.096, 1.994, 13.605], [13.633, 10.543, 13.337], [11.333, 7.522, 7.387], [7.452, 2.537, 5.538], [11.856, 7.3, 3.582], [10.72, 5.969, 11.505], [12.526, 9.83, 9.974], [0.441, 8.367, 8.026], [12.824, 10.571, 2.358], [10.329, 14.225, 12.786], [12.961, 13.497, 1.055], [3.711, 7.168, 6.842], [3.028, 4.903, 11.911], [10.347, 4.59, 1.462], [7.964, 12.086, 11.634], [11.307, 7.901, 0.163], [1.768, 11.402, 6.784], [5.354, 14.004, 10.005], [2.563, 1.422, 10.323]], "Te": [[0.885, 7.527, 11.542], [13.508, 1.353, 0.942], [12.641, 13.722, 9.763], [1.797, 10.923, 0.713], [7.682, 11.956, 7.664], [5.513, 2.799, 9.058], [8.387, 2.895, 13.23], [4.614, 3.414, 0.447], [6.01, 5.586, 3.69], [4.165, 14.116, 1.553], [1.443, 1.452, 2.095], [13.985, 4.704, 13.521], [5.464, 10.048, 5.924], [2.658, 12.218, 2.989], [9.064, 0.593, 9.519], [0.51, 7.468, 2.625], [10.169, 12.484, 4.16], [12.624, 10.793, 6.387], [4.246, 13.949, 5.602], [12.098, 2.799, 10.6], [8.405, 8.562, 9.717], [9.783, 11.52, 0.422], [6.873, 5.493, 11.508], [6.063, 6.718, 0.126], [7.169, 9.508, 3.116], [0.881, 0.422, 4.62], [2.722, 11.189, 11.778], [14.503, 3.135, 7.703], [5.591, 10.68, 14.302], [7.684, 5.884, 7.449], [10.51, 3.166, 7.147], [10.85, 0.622, 6.033], [9.089, 9.234, 12.336], [2.622, 4.006, 4.816], [2.609, 5.99, 1.747], [13.244, 14.479, 7.123], [8.357, 7.079, 3.79], [6.867, 13.859, 4.555], [1.362, 9.532, 4.606]]}}, "structure_relaxed_by_dft": {"cubic_cell_side_angstrom": 14.748, "positions_angstrom": {"As": [[3.91, 2.673, 12.396], [6.432, 1.726, 0.182], [7.742, 2.291, 2.173], [10.371, 9.543, 6.517], [10.345, 1.537, 14.632], [0.141, 12.163, 11.78], [1.729, 6.155, 6.375], [12.357, 5.562, 5.152], [4.589, 6.021, 10.461], [9.822, 10.55, 8.757], [12.363, 6.324, 1.628], [6.026, 1.659, 3.851], [1.563, 4.983, 8.584], [3.859, 9.504, 1.263], [14.521, 6.517, 9.433], [7.777, 4.222, 9.38], [6.38, 12.596, 2.251], [11.304, 3.123, 3.02], [10.424, 10.296, 2.532], [6.656, 11.973, 9.995], [3.478, 7.589, 14.473], [12.848, 12.722, 3.33], [3.921, 8.419, 4.895], [7.426, 8.968, 0.361], [13.579, 8.27, 6.291], [8.301, 14.72, 11.963], [2.6, 9.093, 10.234], [8.001, 13.519, 0.606], [9.686, 6.905, 13.512], [10.169, 4.434, 4.874], [1.957, 2.208, 6.569], [0.715, 1.399, 11.791], [4.449, 11.755, 7.476], [14.724, 3.702, 11.226], [6.869, 0.642, 8.464], [9.335, 0.394, 1.913], [13.176, 8.74, 12.123], [11.385, 3.955, 12.583], [13.987, 11.493, 9.516], [5.734, 4.596, 6.154]], "Se": [[13.458, 4.018, 3.554], [4.623, 8.314, 11.283], [2.013, 2.159, 13.752], [13.733, 10.725, 13.304], [11.445, 7.513, 7.337], [7.239, 2.685, 5.682], [11.629, 7.404, 3.69], [10.787, 6.057, 11.554], [12.524, 9.648, 10.056], [0.476, 8.403, 8.107], [12.916, 10.626, 2.241], [10.504, 14.559, 12.956], [12.971, 13.671, 1.112], [3.82, 7.192, 6.96], [3.096, 4.98, 12.085], [10.574, 4.724, 1.292], [8.488, 12.327, 11.55], [11.415, 8.029, 0.122], [2.189, 11.302, 7.258], [5.634, 14.152, 10.144], [2.662, 1.454, 10.457]], "Te": [[0.889, 7.515, 11.678], [13.662, 1.39, 1.2], [12.169, 13.391, 9.604], [1.849, 11.098, 0.83], [7.988, 12.161, 7.702], [5.535, 2.881, 9.094], [8.388, 2.964, 13.566], [4.561, 3.442, 0.52], [5.818, 5.652, 3.722], [4.389, 14.176, 1.652], [1.439, 1.295, 2.353], [13.773, 4.436, 13.59], [5.742, 10.011, 5.932], [2.843, 12.255, 3.13], [9.188, 1.033, 9.726], [0.537, 7.818, 2.789], [10.203, 12.356, 4.172], [12.721, 10.747, 6.309], [4.443, 13.857, 5.794], [12.348, 3.025, 10.306], [8.445, 8.494, 9.7], [9.82, 11.632, 0.338], [6.932, 5.558, 11.517], [5.953, 6.752, 0.12], [7.382, 9.433, 3.032], [0.896, 0.428, 4.909], [2.601, 11.262, 11.702], [14.526, 3.312, 7.616], [5.633, 10.764, 14.49], [7.676, 5.947, 7.362], [10.62, 2.905, 6.929], [11.168, 0.44, 5.744], [8.966, 9.185, 12.374], [2.509, 4.102, 4.825], [2.337, 6.116, 1.65], [13.307, 14.508, 7.307], [8.321, 6.893, 3.62], [6.995, 14.061, 4.65], [1.544, 9.763, 4.832]]}}, "run_times": ["melt and quench on a learned NEP in LAMMPS, and an anneal on PET-MAD-S 1.6, 6 runs (100 atoms): 1,107 to 1,363 s each on 4 vCPUs (AMD EPYC).", "r²SCAN+rVV10 relaxation in VASP, 6 runs (100 atoms): 658 to 3,613 s each on 16 vCPUs (AMD EPYC, Intel Xeon).", "r²SCAN response to a field in VASP, with no result, 2 runs: 78 to 115 s each on 16 vCPUs (AMD EPYC, Intel Xeon).", "r²SCAN+rVV10 elastic constants in VASP, 6 runs (100 atoms): 917 to 1,570 s each on 16 vCPUs (AMD EPYC).", "HSE06 levels in VASP, 4 runs (100 atoms): 219 to 380 s each on 16 vCPUs (AMD EPYC).", "r²SCAN optical spectrum in VASP, 4 runs (100 atoms): 401 to 1,060 s each on 16 vCPUs (AMD EPYC, Intel Xeon).", "r²SCAN response to a field in VASP, 2 runs (100 atoms): 4,396 to 6,407 s each on 16 vCPUs (AMD EPYC).", "r²SCAN+rVV10 force constants in VASP, 2 runs (100 atoms): 846 to 1,092 s each on 16 vCPUs (AMD EPYC)."]}